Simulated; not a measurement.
{"fragment": "CH3N(C)CH2CHNC", "formula": "C5H6N2", "face": "CoAl(110)", "about": "Part of a network of reactions for the thermal atomic layer deposition of CoAl on itself. The slab was cut from the crystal at rev-vdW-DF2's lattice (a = 2.839 Å), and is 6.2 Å thick, with its lowest 50% of atoms held and Al and Co outermost. It's the face that NiAl and RhAl have lowest in rev-vdW-DF2, and its surface energy is 5% above that of CoAl's own lowest, (210), at the middle of the film's range of chemical potentials. In rev-vdW-DF2's tests of this slab with Cl, CO and an adatom, a finer k-mesh than the energies' moved an energy of adsorption by up to 0.02 eV (0.8%), a wider cell (where the site was the same) by 0.006 eV (0.3%), and more held layers by 0.04 eV (1.9%), where the percentages are of those energies' mean size. The clean slab has no moment in rev-vdW-DF2, but r²SCAN+rVV10 has a magnetic state that is 41 meV an atom lower, which isn't used.", "method": "Plane-wave PAW DFT. rev-vdW-DF2 made the structures and vibrations, from starts that learned potentials proposed, and r²SCAN+rVV10, optB88-vdW and RPBE are single points on those structures. optB88-vdW is close kin to rev-vdW-DF2, so their agreement shows little, and RPBE has no dispersion, so it binds large fragments too weakly. A star marks what is adsorbed. Each fragment is alone in its cell on a clean face, where a film that grows is crowded and rough. Energies are electronic, with no zero-point energy unless they say so. The slab is Al32Co32, with its lowest 32 atoms held, in a cell of 0.91 nm² by 25 Å, with a dipole correction. Its k-mesh is 2×2 shifted for structures and 3×3 shifted for energies, which are extrapolated from a Gaussian smearing of 0.2 eV. Each energy had a search for lower electronic states. rev-vdW-DF2's also tested for a magnet, and the other methods have spin only where it found one. Free molecules and solids were relaxed in rev-vdW-DF2 too, in cells and meshes of their own, and each method has one cutoff for them and the slab. Atoms count as bonded within 1.22 times the sum of their covalent radii plus 0.1 Å, and hollows of different stacking aren't told apart. Wavenumbers are with the slab held still, so by the reduced mass the stretch of a bond to one of its atoms is too low, by up to about half where that atom is much the lighter.", "search": "The learned potential PET-MAD relaxed 112 starts, which were made by docking it at random sites. It then tried 96 changes to the lowest. Another learned potential relaxed 144 more starts. DFT relaxed 5 of the proposed structures.", "known_errors": ["Against 9 binding energies of H, O and small molecules on Ru, Rh and Ir, derived from measurements, the mean absolute error was 0.33 eV (29% of the mean size) in rev-vdW-DF2, 0.49 (43%) in r²SCAN+rVV10, 0.33 (29%) in optB88-vdW and 0.29 (25%) in RPBE. In rev-vdW-DF2, all of them were too strong. RPBE's error is mostly that of NH₃ and two alkanes, which it binds too weakly or not at all. In rev-vdW-DF2, 7 differences between them of over 0.2 eV (0.61 on average) were 25% off, and 100% had the right sign. So rev-vdW-DF2 missed our pass mark (0.2 eV and 25%, with differences under 50% off and 85% right in sign). Trends between faces are barely tested. No measured case had a halogen, a precursor or a large ligand, or was on Mo or a compound.", "A random 75 early fragments were searched again, about three times as hard and from another seed. In rev-vdW-DF2 that found a state over 0.1 eV lower (3% of a mean formation energy) in 6 of them, by at most 0.8 eV. The larger ones among them had had about 50 to 65 starts on PET-MAD, where later ones have 112."], "first_starts_that_became_something_else_on_PET-MAD": {"CH2CHNC* + CH3NC*": 13, "cyclo[CCH(NC)CH2N(CH3)]*": 6, "cyclo[CH2CHN(C)CN(CH3)]*": 3, "cyclo[CCN(CH3)CH2CHN]*": 3, "others": 1}, "formation_energy_eV": {"reaction": "5 CH4(g) + 2 NH3(g) → CH3N(C)CH2CHNC* + 10 H2(g)", "rev-vdW-DF2": 5.6, "r²SCAN+rVV10": 6.33, "optB88-vdW": 5.63, "RPBE": 7.77, "range": "2.17 eV, 34% of their mean size (0.73 eV without RPBE)", "signs": "agree"}, "in_rev-vdW-DF2": {"bonded": "C to 1 Al and 2 Co (×2)", "bonds_to_the_slab_Å": {"C1–Co(s)": [1.88, 1.88], "C1–Al(s)": [2.28], "C9–Co(s)": [1.86, 1.87], "C9–Al(s)": [2.21]}, "own_bonds_Å": {"C1–N2": 1.29, "N2–C3": 1.29, "C3–C5": 1.51, "C5–N8": 1.48, "N8–C9": 1.34, "N8–C10": 1.47}, "bader_charge_e": -1.27, "bader_charges_e": {"C1": -0.07, "N2": -1.32, "C3": 0.62, "C5": 0.32, "N8": -1.09, "C9": -0.23, "C10": 0.31}, "work_function_eV": {"clean": 5.0, "with_it": 3.79}, "d_band_centre_of_the_bonded_atoms_when_clean_eV": -0.72, "largest_move_of_a_slab_atom_Å": 0.2, "wavenumbers_cm-1": "70 100 109 149 208 250 267 298 329 358 399 428 472 512 616 633 738 843 879 986 1035 1080 1141 1176 1221 1281 1345 1380 1398 1410 1419 1448 1610 2888 2907 2961 2983 3042 3049", "poses_and_their_eV_above_it_on_the_structures_mesh": [["C to 1 Al and 2 Co (×2)", 0.0], ["C to 1 Al and 2 Co (×2)", 0.17], ["C to 1 Al and 2 Co (×2); N to 1 Co; C to 1 Al", 0.46], ["C to 1 Al and 2 Co (×2); N to 1 Co; C to 1 Co", 0.61]], "structure_Å": "C1 0.00 0.00 1.22; N2 0.17 0.05 2.49; C3 1.03 -0.16 3.43; H4 0.74 0.10 4.45; C5 2.42 -0.70 3.18; H6 2.94 -0.82 4.15; H7 3.00 0.01 2.56; N8 2.42 -1.98 2.46; C9 2.81 -2.11 1.18; C10 1.70 -3.06 3.15; H11 1.98 -4.02 2.71; H12 0.61 -2.93 3.04; H13 1.95 -3.03 4.22; Al(s) 1.43 -1.07 -0.20; Co(s) 0.55 1.18 -0.14; Co(s) -0.96 -0.97 -0.09; Co(s) 3.82 -1.18 -0.09; Co(s) 2.34 -3.34 -0.14"}, "run_times": ["a search for a fragment's poses with the learned potential PET-MAD (77 atoms): 570 s on 16 vCPUs (AMD EPYC).", "relaxations with a learned potential, and not DFT (77 atoms): 33 s on one shared H100.", "rev-vdW-DF2 relaxation of a slab, 6 runs (64 to 77 atoms): 17 to 242 s each on 16 vCPUs (AMD EPYC, Intel Xeon).", "rev-vdW-DF2 single point on a slab, with a search for lower electronic states, 3 runs (64 to 77 atoms): 11 to 775 s each on 16 vCPUs (AMD EPYC, Intel Xeon).", "r²SCAN+rVV10 single point on a slab, with a search for lower electronic states, 2 runs (64 to 77 atoms): 66 to 101 s each on 16 vCPUs (AMD EPYC).", "optB88-vdW single point on a slab, with a search for lower electronic states, 2 runs (64 to 77 atoms): 23 to 33 s each on 16 vCPUs (AMD EPYC).", "RPBE single point on a slab, with a search for lower electronic states, 2 runs (64 to 77 atoms): 18 to 61 s each on 16 vCPUs (AMD EPYC, Intel Xeon).", "rev-vdW-DF2 force constants of an adsorbate by finite differences in the DFT code, 3 runs (77 atoms): 282 to 677 s each on 16 vCPUs (AMD EPYC, Intel Xeon)."]}